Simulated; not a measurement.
{"formula": "Cs2ReOCl5", "space_group": "I4mm", "property": "band gap", "method": {"name": "HSE06, without phonons or spin–orbit coupling, but for the values that name the coupling", "program": "dft", "known_error": "In our tests on 25 oxides of early transition metals to which it gave 2 to 4 eV, HSE06 missed the measured gap, mostly an edge of absorption, by 0.4 eV on average, and was usually too wide."}, "notes": ["The change that spin–orbit coupling makes to the gap is from HSE06 made self-consistent with it.", "Coordinates of k are in the reciprocal axes of the conventional cell."], "values": {"band_gap_eV": 2.15, "gap_type": "direct", "valence_top_at": "zone-boundary point k = (0.5, 0.5, 0)", "conduction_bottom_at": "zone-boundary point k = (0.5, 0.5, 0)", "least_direct_gap_eV": 2.15, "band_gap_with_spin_orbit_eV": 2.19, "least_direct_gap_with_spin_orbit_eV": 2.19}, "structure": {"cell": {"a": 7.2, "c": 9.873}, "sites": [["Cs", "4b", 0, 0.5, 0], ["Re", "2a", 0, 0, 0.2285], ["O", "2a", 0, 0, 0.0587], ["Cl", "2a", 0, 0, 0.4798], ["Cl", "8c", 0.2336, 0.2336, 0.25]], "relaxed_in": "r²SCAN+rVV10", "starting_structure": "a calculated one from the Alexandria database"}, "ground_state": {"method": "r²SCAN+rVV10", "program": "dft", "energy_above_hull_meV_per_atom": 51, "band_gap_eV": 0.9, "band_gap_with_spin_orbit_eV": 0.91, "magnetic_order": "none"}, "run_times": {"this_property": ["HSE06 single point with band energies (9 atoms, 75 k-points, bands at 5 k-points): 37 s on 16 vCPUs (Intel Xeon).", "HSE06 single point (9 atoms, 16 k-points): 11 s on 16 vCPUs (Intel Xeon).", "HSE06+SOC single point (9 atoms, 16 k-points): 41 s on 16 vCPUs (Intel Xeon).", "Together these used 24 vCPU-minutes."]}}